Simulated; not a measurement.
{"formula": "Ac(OH)3", "space_group": "P6_3/m", "property": "refractive index and optical absorption", "method": {"name": "r²SCAN by independent particles, moved to HSE06's gap, without excitons, local fields, phonons or spin–orbit coupling", "program": "dft", "known_error": "In our tests on 54 crystals with direct gaps over 1.2 eV, it missed the refractive index measured below the gap by 3% on average, while Abbe numbers were about a quarter too high, and absorption near the edge was often only half the measured."}, "notes": ["The remaining notes are on the crystal's structure and ground state.", "The gap in r²SCAN is typically 20 to 30% too narrow, by our tests."], "structure": {"cell": {"a": 6.736, "c": 4.01}, "sites": [["Ac", "2c", "1/3", "2/3", 0.25], ["O", "6h", 0.3906, 0.0819, 0.25], ["H", "6h", 0.2755, 0.1267, 0.25]], "relaxed_in": "r²SCAN", "starting_structure": "a guess, made by putting other elements into another crystal's structure, and relaxing or resizing it with learned potentials"}, "values": {"refractive_index_at_long_wavelengths": 1.7, "electronic_permittivity": 2.9, "refractive_index_at_589_nm": 1.72, "refractive_index_at_589_nm_by_polarisation": {"across c": 1.71, "along c": 1.73}, "birefringence_at_long_wavelengths": 0.013, "birefringence_at_589_nm": 0.017, "abbe_number": 57, "onset_of_direct_absorption_at_1_per_μm_eV": 5.11, "onset_above_band_gap_eV": 0.05, "onset_of_direct_absorption_at_10_per_μm_eV": 6.6, "direct_absorption_at_589_nm_per_μm": 0, "efficiency_of_an_ideal_solar_cell_0.5_μm_thick_by_direct_absorption_percent": 0.0}, "ground_state": {"method": "r²SCAN", "program": "dft", "energy_above_hull_meV_per_atom": 0, "magnetic_order": "none"}, "notes_on_the_results": {"notes": ["Every transition is moved up by 1.08 eV, which makes the least direct gap 5.06 eV, as in HSE06. That is also its band gap.", "The transition across r²SCAN's least direct gap, at Γ, is allowed: its Kane energy 2|p|²/m is 1.78 eV, as a mean over polarisations (0.00 across c and 5.3 along c).", "Some polarisation reaches 1 per μm at 5.07 eV, and at 5.63 eV all of them do, a spread of 0.56 eV. By axis, it is first reached at 5.63 eV across c and 5.07 eV along c.", "Up to 12 eV, the mean ε₂, smoothed by 0.1 eV, has peaks of 0.57 at 6.2 eV, 3.4 at 10.1 eV and 3.7 at 11.3 eV.", "The onsets share the error of HSE06's gap. In our tests on crystals other than halides to which it gave 4 to 6 eV, HSE06 missed 14 measured band gaps by 0.4 eV on average, nearly always too narrow, and 28 edges of absorption by as much, either way."]}, "run_times": {"this_property": ["HSE06 single point with band energies (14 atoms, 45 k-points, bands at 1 k-point): 13 s on 16 vCPUs (AMD EPYC).", "r²SCAN single point with independent-particle optics, 2 runs (14 atoms, 175 k-points): 11 s (1 k-point for the optics, 47 empty bands) and 3.0 min (62 empty bands, k·p interpolation between the k-points) on 4 vCPUs (AMD EPYC).", "Together these used 16 vCPU-minutes."]}}